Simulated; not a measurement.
{"formula": "C10H14Cl3NO5", "space_group": "P2_1", "property": "spin–orbit splittings at the band edges", "method": {"name": "r²SCAN with spin–orbit coupling", "program": "dft", "known_error": "In our tests on 11 semiconductors with no atom heavier than tellurium, r²SCAN's split-off energies were typically 5% under the measured ones (in Carrier and Wei, arXiv:cond-mat/0403409), while its gaps are usually too narrow, and its spin splittings have had only one test against measurement (Sakano et al., arXiv:1205.3005)."}, "notes": ["The bands, and so the gap, were made self-consistent with spin–orbit coupling, with no atom moved.", "Coordinates of k are in the reciprocal axes of the conventional cell.", "The remaining notes are on the crystal's structure and ground state.", "In a crystal of molecules, the gap in r²SCAN+rVV10 was typically 35 to 45% narrower than by G₀W₀ in our tests."], "values": {"r²SCAN_gap_without_the_coupling_eV": 3.71, "r²SCAN_gap_with_the_coupling_eV": 3.71, "valence_top_at": "near k = (0.44, 0, 0.02)", "conduction_bottom_at": "near k = (0.5, 0.02, 0)", "valence_spin_splitting_meV": 1, "conduction_spin_splitting_meV": 0, "conduction_spin_splitting_coefficient_α_eV_Å": "under 0.05"}, "structure": {"cell": {"a": 5.78, "b": 12.593, "c": 9.347, "beta": 104.82}, "sites": [["C", "2a", 0.0251, 0, 0.2466], ["C", "2a", 0.2656, 0.6899, 0.3345], ["C", "2a", 0.2783, 0.5132, 0.218], ["C", "2a", 0.3136, 0.2604, 0.5665], ["C", "2a", 0.3204, 0.5749, 0.3638], ["C", "2a", 0.3421, 0.8802, 0.3239], ["C", "2a", 0.4144, 0.8935, 0.7641], ["C", "2a", 0.4239, 0.7699, 0.363], ["C", "2a", 0.4215, 0.7941, 0.8686], ["C", "2a", 0.4353, 0.5491, 0.1194], ["H", "2a", 0.0782, 0.0294, 0.15], ["H", "2a", 0.1006, 0.0505, 0.3418], ["H", "2a", 0.0871, 0.5137, 0.1625], ["H", "2a", 0.0787, 0.7075, 0.2835], ["H", "2a", 0.0918, 0.9224, 0.6216], ["H", "2a", 0.1682, 0.4965, 0.7736], ["H", "2a", 0.2115, 0.3045, 0.6303], ["H", "2a", 0.2141, 0.8059, 0.5916], ["H", "2a", 0.2688, 0.4984, 0.5329], ["H", "2a", 0.2515, 0.1785, 0.5568], ["H", "2a", 0.272, 0.2961, 0.4559], ["H", "2a", 0.3519, 0.5352, 0.0026], ["H", "2a", 0.4913, 0.6317, 0.1361], ["H", "2a", 0.5062, 0.5626, 0.4255], ["O", "2a", 0.1058, 0.8923, 0.2778], ["O", "2a", 0.1651, 0.5333, 0.4469], ["O", "2a", 0.348, 0.4047, 0.2476], ["O", "2a", 0.3553, 0.9843, 0.8329], ["O", "2a", 0.4793, 0.9551, 0.3308], ["N", "2a", 0.246, 0.8822, 0.625], ["Cl", "2a", 0.1381, 0.7777, 0.9063], ["Cl", "2a", 0.3567, 0.3134, 0.9609], ["Cl", "2a", 0.4944, 0.6779, 0.78]], "relaxed_in": "r²SCAN+rVV10", "starting_structure": "a measured one from the Crystallography Open Database"}, "ground_state": {"method": "r²SCAN+rVV10", "program": "dft", "energy_above_hull_meV_per_atom": 300, "magnetic_order": "none"}, "notes_on_the_results": {"notes": ["Without the coupling, neither edge is a threefold level that lies clear of the other bands, so no split-off energy is given.", "Spins at the valence edge: the band's two branches lie within 1 meV of each other. The edge lies 0.068 Å⁻¹ from the zone-boundary point k = (0.5, 0, 0), where time reversal makes them meet, and 2.6 meV higher than the band there. That is more than the splitting, so the edge has been moved by something else, and no linear coefficient describes it.", "Spins at the conduction edge: the band's two branches lie within 1 meV of each other. Near the zone-boundary point k = (0.5, 0, 0) they have no splitting that is linear in k, or one with a coefficient under 0.05 eV Å."]}, "run_times": {"this_property": ["r²SCAN single point, 2 runs (66 atoms): 13 s (20 k-points) and 36 s (60 k-points) on 16 vCPUs (Intel Xeon).", "r²SCAN single point with band energies, 3 runs (66 atoms, 20 k-points): from 31 s (bands at 19 k-points) to 62 s (bands at 64 k-points) on 16 vCPUs (Intel Xeon), summing to 2.2 min.", "r²SCAN+SOC single point with band energies (66 atoms, 20 k-points, with a search for the band edges over many further k-points): 4.6 min on 16 vCPUs (Intel Xeon).", "Together these used 2.0 vCPU-hours."]}}